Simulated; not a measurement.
{"film": "amorphous Ga–Zn oxide (Ga:Zn = 1:1)", "defect": "one added H", "method": "Plane-wave PAW DFT in VASP 6.6.1, with the potentials In_d, Ga_d_GW, Zn, O and H, at 450 eV, in a periodic amorphous cell of about 72 metal atoms, made self-consistent at the one k-point (¼, ¼, ¼). Each run begins with a rough one in PBEsol, which in a charged cell gives a BRMIX warning, as it starts from neutral atoms. Every run is a single point at a structure that r²SCAN relaxed in our DFT code, in a cell that a learned potential had quenched. A defect's structure is a minimum from a search about one site. It needn't be the lowest there, nor its charge the stable one. The cell has one defect for about 100 O, and a uniform background cancels any charge. Its O are matched to the perfect film's by the least movement, which also names any vacant site, and a distance from the defect is from the nearest of that site and its H. r²SCAN and LAK are meta-GGAs, and HSE06 is a screened hybrid. A shift is a core electron's binding energy, as XPS sees it, less its element's mean in the perfect cell. An initial-state shift has no hole, and is that of the depth of r²SCAN's 1s level, for the metals too. A shift with the hole comes from the cost in total energy of taking an electron from one atom's O 1s, In 3d, Ga 2p or Zn 2p shell and out of the cell, while the valence electrons relax, without spin, and the atoms and the other core electrons are held. That cost less the 1s level's depth is set against its mean over eight O, or two atoms of that metal, drawn at random from the perfect cell, and the difference is added to the initial-state shift. A defect's cell is aligned with the perfect one on the levels of the half of the atoms that lie furthest from the defect. The atoms described are any hydroxyl's O, the nearest metal to any H on metal and, where electrons are trapped, the nearby metal or pair of metals whose spheres gain most s electrons in r²SCAN. Beside an H, those must also match the metals that hold the electrons in our DFT code. If that leaves no O or no metal, the most changed one is added, which is that within 4 Å whose 1s level the defect moves most, up or down. In, Ga and Zn count as bonded to O within 2.65, 2.35 and 2.5 Å, and to H within 2.45, 2.2 and 2.25, and H to O within 1.3.", "film's_making": "The film is modelled by 8 cubic, periodic and stoichiometric cells of 162 atoms, with no surface and no hydrogen of their own. A learned potential cooled each from a melt, at 10 K/ps from 1,900 to 700 K, at no pressure. r²SCAN relaxed the cells to zero pressure, though a cube keeps a shear stress of about 1 GPa, and aged them: it put a vacancy (neutral, and +2) or a proton at each O, or a hydride beside each metal atom, relaxed, undid that and relaxed again, and kept any form that was over 0.04 eV lower with no O–O or metal–metal bond. A wider search can still find lower ones. A sputtered or ALD film isn't made so, and its structure may differ.", "known_errors": "An initial-state shift can have the wrong sign beside a defect: in our first 450 or so defects, r²SCAN's hole added 0.4 to 1.0 eV at a hydroxyl, and took 0.3 to 1.0 eV from a metal with trapped electrons, 0.2 ± 0.1 from a hydride's metal and 0.1 ± 0.2 from an O beside a vacancy. Beside a charged defect that was alone, with no free carriers, the shifts would be roughly 0.2 eV higher for each positive charge and lower for each negative one, which can be 100% of them, and that isn't added. The few drawn atoms leave the zero of the shifts with a hole unsure by about 0.04 eV, or 8% of a shift of 0.5 eV. In five defects' cells, a cutoff of 600 eV or four k-points moved r²SCAN's shifts by at most 0.01 eV, or 2% of their mean size. Between gases, such shifts were within about 5% of those of PySCF with all electrons, though each metal had only two or three gases. No larger cell was tried, and no second code has repeated a film.", "lab_check": "Against hydroxyls' measured O 1s shifts in eight crystalline hydroxides and oxyhydroxides, r²SCAN's were 14% (0.16 eV) off on average, mostly too small, which passes our bar of 25%. LAK's and HSE06's were 12% off. In amorphous InGaZnO₄, ZnGa₂O₄ and ZnAl₂O₄, seven separations of O 1s from a metal's line, less the same in that metal's own oxide, were 92% (0.23 eV) off in r²SCAN, which misses that bar, though the sources themselves scatter by 0.1 to 0.3 eV. The shifts of metal–metal bonds in GaSe and InSe had the right sign and were 33% too small, but are too few for a test. No shift at a vacancy or a hydride was checked.", "series": "XPS shifts: added H atoms in amorphous Ga–Zn oxide (Ga:Zn = 1:1)", "cell": {"name": "cell 4, site 148, from a later search", "atoms_with_no_defect": "Ga36 Zn36 O90", "side_Å": 12.64, "film's_density_g/cm³": 5.17}, "charge": "+1", "hydrogen_is": "a hydroxyl", "atoms_within_4_Å_of_the_defect_or_described_below,_by_their_numbers_in_this_cell,_xyz_in_Å": "H 162: 0.00 0.00 0.00; O 115: 0.70 0.42 -0.52; Zn 56: 0.90 -0.85 -1.97; Zn 69: -1.40 0.45 1.84; O 73: 0.50 0.20 2.36; Zn 57: 1.66 1.26 1.28; O 150: -1.89 -1.32 1.09; Zn 41: -0.09 1.64 -2.01; O 95: -1.49 2.12 0.71; O 101: -0.14 -2.44 -1.95; O 91: 1.35 3.15 0.92; O 117: -1.97 1.98 -2.19; Ga 11: -1.26 -2.99 1.53; O 105: 0.60 0.50 -3.53; Ga 8: 1.02 -1.30 3.26; Ga 23: -2.96 2.15 -0.52; Ga 9: -1.91 -2.24 -2.36; O 93: -3.75 0.48 -0.09; Ga 6: -0.44 3.63 1.02; O 88: 1.00 3.16 -1.91; O 146: -2.21 -0.58 -3.11; O 151: 3.49 0.75 1.56; Ga 25: -3.68 -1.30 0.31; O 134: 0.12 -2.84 2.81", "atoms": [{"line": "O 1s of atom 115", "is": "a hydroxyl's O", "neighbours_(and_how_many_O_each_metal_has)": "Zn at 1.94 Å (4 O), Zn at 2.08 Å (4 O), Zn at 2.20 Å (4 O); H at 0.968 Å", "from_the_defect_Å": 0.97, "in_the_perfect_film": "Zn at 1.87 Å (4 O), Zn at 1.99 Å (4 O), Zn at 2.00 Å (4 O), Zn at 2.28 Å (5 O)", "moved_from_there_Å": 0.37, "initial-state_shift_in_r²SCAN_eV": 1.09, "of_which_the_change_from_the_perfect_film_eV": 1.34, "shift_with_the_hole_eV": {"r²SCAN": 1.7, "LAK": 1.83, "HSE06": 1.74}}, {"line": "Zn 2p of atom 41", "is": "the most changed metal within 4 Å", "neighbours": "O at 1.87, 1.92, 2.02 and 2.08 Å; nearest metal Zn at 2.69 Å", "from_the_defect_Å": 2.59, "in_the_perfect_film": "O at 1.89, 1.95, 2.00 and 2.04 Å; nearest metal Zn at 2.60 Å", "moved_from_there_Å": 0.18, "initial-state_shift_in_r²SCAN_eV": -0.02, "of_which_the_change_from_the_perfect_film_eV": 0.3, "shift_with_the_hole_eV": {"r²SCAN": 0.02, "LAK": 0.0, "HSE06": 0.02}}], "other_atoms_within_4_Å": {"columns": "the atom (and its neighbours), its distance from the defect in Å, its initial-state shift in r²SCAN, and the change in that from the perfect film, in eV", "rows": ["Zn 56 (4 O) 2.33 0.26 -0.01", "Zn 69 (4 O, was 5 O) 2.35 0.10 0.07", "O 73 (GaZn2, was GaZn3) 2.42 -0.14 -0.09", "Zn 57 (4 O) 2.44 0.03 0.14", "O 150 (Ga2Zn) 2.55 0.15 0.08", "O 95 (Ga2Zn, was Ga2Zn2) 2.68 -0.04 -0.24", "O 101 (GaZn2) 3.13 0.13 0.31", "O 91 (Ga2Zn) 3.55 0.05 -0.10", "O 117 (Ga2Zn2) 3.55 0.15 0.10", "Ga 11 (4 O) 3.59 0.34 0.02", "O 105 (GaZn3) 3.61 0.15 0.31", "Ga 8 (4 O) 3.65 -0.03 -0.06", "Ga 23 (5 O) 3.70 -0.07 -0.09", "Ga 9 (4 O) 3.77 0.06 0.11", "O 93 (Ga2Zn) 3.78 -0.50 -0.03", "Ga 6 (4 O) 3.80 -0.12 -0.11", "O 88 (Ga2Zn) 3.82 -0.46 0.01", "O 146 (Ga2Zn) 3.86 -0.03 0.12", "O 151 (GaZn2) 3.90 -0.04 -0.03", "Ga 25 (5 O) 3.92 0.03 -0.03", "O 134 (Ga3) 4.00 0.07 -0.03"]}, "initial-state_shifts_in_r²SCAN_of_the_cell's_89_O_other_than_a_hydroxyl's": {"mean_change_from_the_perfect_film_of_the_12_within_4_Å_eV": 0.03, "greatest_eV": {"here": 1.15, "at_the_same_sites_in_the_perfect_film": 1.13}, "number_over_+0.8_eV": {"here": 3, "at_the_same_sites_in_the_perfect_film": 2}}, "rough_addition_to_the_shifts_beside_the_defect_if_it_were_alone,_with_no_background_or_free_carriers,_as_a_point_charge_in_the_film's_calculated_static_permittivity_eV": 0.24, "mean_seconds_for_one_hole_on_16_vCPUs,_with_the_last_two_starting_from_r²SCAN's_orbitals": {"the start in PBEsol": 270, "r²SCAN": 299, "LAK": 316, "HSE06": 3024}, "run_times": ["r²SCAN ground state, with core levels and field gradients, in VASP, 2 runs (162 to 163 atoms): 352 to 557 s each on 16 vCPUs (AMD EPYC).", "single points with a core hole in r²SCAN, then LAK, then HSE06, in VASP, 2 runs (163 atoms): 3,361 to 4,463 s each on 16 vCPUs (AMD EPYC).", "LAK ground state, with core levels and field gradients, in VASP (163 atoms): 627 s on 16 vCPUs (AMD EPYC).", "HSE06 ground state, with core levels and field gradients, in VASP (163 atoms): 3,269 s on 16 vCPUs (AMD EPYC)."]}